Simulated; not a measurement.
{"series": "added N (3/4 for each (1×1) cell), on bare bcc (110) faces of the class: metal", "what_changes": "the material, and with it the slab's cell and thickness", "about": "These values are gathered from the members' own records, and the series may have further members that aren't given here. A pair of members is compared in the methods that have both. The methods disagree on it if two put it in opposite orders, each by more than any stated margin, and it's otherwise too close to tell if one is within that margin. Signs are counted likewise. A percentage is null where the mean size is within the margin. Agreement between methods doesn't show that they're right.", "quantities": [{"quantity": "the mean energy of 1/2 N₂(g) → N(surface), in eV", "methods_and_checks": ["r²SCAN+rVV10, on the lowest structures that a search on learned potentials and DFT's relaxations found. A mean or a change counts from the starting surface. RPBE and rev-vdW-DF2 are single points on the r²SCAN+rVV10 structures and lattice, and of those only rev-vdW-DF2 has dispersion. The cell keeps the untreated lattice, so a modified layer can be strained. Energies have no zero-point, thermal or spin–orbit terms, and none is a barrier. Against measurements, r²SCAN+rVV10 overbound atoms on metals by a mean 12% of their bonds (28% for halogens), where RPBE erred by 5%, and its shifts of levels were off by 38%. Both missed our marks."], "members": [{"member": "bare Mo(110), at 10.7 per nm²", "note": "Back bonds broken in the cell: 7. Added atoms that lie beneath a neighbour: 4. Atoms other than H, N, O, S and halogens that lie over 1.2 Å from the starting places that they best match: 2 Mo (up to 4.6 Å; 1 lifted by over 1.5 Å, and at most 2.2). New bonds among the surface's own atoms: 2 Mo–Mo.", "r²SCAN+rVV10": -1.69, "RPBE": -1.14, "rev-vdW-DF2": -1.59}, {"member": "bare Nb(110), at 9.8 per nm²", "note": "Back bonds broken in the cell: 2. Added atoms that lie beneath a neighbour: 3. Atoms other than H, N, O, S and halogens that lie over 1.2 Å from the starting places that they best match: 1 Nb (up to 1.8 Å; 1 lifted by over 1.5 Å, and at most 1.5). New bonds among the surface's own atoms: 1 Nb–Nb.", "r²SCAN+rVV10": -2.91, "RPBE": -2.11, "rev-vdW-DF2": -2.65}, {"member": "bare W(110), at 10.6 per nm²", "note": "Back bonds broken in the cell: 7. Added atoms that lie beneath a neighbour: 3. Atoms other than H, N, O, S and halogens that lie over 1.2 Å from the starting places that they best match: 2 W (up to 4.5 Å; 1 lifted by over 1.5 Å, and at most 2.1). New bonds among the surface's own atoms: 2 W–W.", "r²SCAN+rVV10": -1.73, "RPBE": -1.18, "rev-vdW-DF2": -1.63}], "agreement": {"margin": 0.03, "all methods": {"on_each_member's_sign": {"agree": 3, "disagree": 0}, "on_each_pair's_order": {"agree": 3, "disagree": 0}}, "RPBE against r²SCAN+rVV10": {"on_each_member's_sign": {"agree": 3, "disagree": 0}, "on_each_pair's_order": {"agree": 3, "disagree": 0}, "mean_difference": 0.633, "mean_absolute_difference_as_percent_of_the_mean_size": 30.0, "mean_absolute_difference_in_changes_between_members_as_percent_of_their_mean_size": 20.5}, "rev-vdW-DF2 against r²SCAN+rVV10": {"on_each_member's_sign": {"agree": 3, "disagree": 0}, "on_each_pair's_order": {"agree": 3, "disagree": 0}, "mean_difference": 0.153, "mean_absolute_difference_as_percent_of_the_mean_size": 7.3, "mean_absolute_difference_in_changes_between_members_as_percent_of_their_mean_size": 13.1}}}, {"quantity": "the change of the work function, in eV", "methods_and_checks": ["r²SCAN+rVV10, on the lowest structures that a search on learned potentials and DFT's relaxations found. A mean or a change counts from the starting surface. RPBE and rev-vdW-DF2 are single points on the r²SCAN+rVV10 structures and lattice, and of those only rev-vdW-DF2 has dispersion. The cell keeps the untreated lattice, so a modified layer can be strained. Energies have no zero-point, thermal or spin–orbit terms, and none is a barrier. Against measurements, r²SCAN+rVV10 overbound atoms on metals by a mean 12% of their bonds (28% for halogens), where RPBE erred by 5%, and its shifts of levels were off by 38%. Both missed our marks. A rebuilt layer's shift of levels depends on the structure that its search ended in, which all the methods share. In 76 such layers a second search moved it by a mean 22% (0.24 eV) in r²SCAN+rVV10, and by up to 2 eV, with a change of sign. It moved 78 plain overlayers' shifts by a mean 4%, and seven of those by 0.05 to 0.5 eV."], "members": [{"member": "bare Mo(110), at 10.7 per nm²", "r²SCAN+rVV10": 0.0, "RPBE": 0.06, "rev-vdW-DF2": 0.09}, {"member": "bare Nb(110), at 9.8 per nm²", "r²SCAN+rVV10": -0.87, "RPBE": -0.79, "rev-vdW-DF2": -0.67}, {"member": "bare W(110), at 10.6 per nm²", "r²SCAN+rVV10": -0.27, "RPBE": -0.19, "rev-vdW-DF2": -0.13}], "agreement": {"margin": 0.03, "all methods": {"on_each_member's_sign": {"agree": 2, "disagree": 0, "too_close_to_tell": 1}, "on_each_pair's_order": {"agree": 3, "disagree": 0}}, "RPBE against r²SCAN+rVV10": {"on_each_member's_sign": {"agree": 2, "disagree": 0, "too_close_to_tell": 1}, "on_each_pair's_order": {"agree": 3, "disagree": 0}, "mean_difference": 0.0733, "mean_absolute_difference_as_percent_of_the_mean_size": 19.3, "mean_absolute_difference_in_changes_between_members_as_percent_of_their_mean_size": 2.3}, "rev-vdW-DF2 against r²SCAN+rVV10": {"on_each_member's_sign": {"agree": 2, "disagree": 0, "too_close_to_tell": 1}, "on_each_pair's_order": {"agree": 3, "disagree": 0}, "mean_difference": 0.143, "mean_absolute_difference_as_percent_of_the_mean_size": 37.7, "mean_absolute_difference_in_changes_between_members_as_percent_of_their_mean_size": 12.6}}}]}